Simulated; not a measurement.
{"formula": "Y2NiGe6", "space_group": "Cmmm", "property": "electric field gradients and quadrupole couplings", "method": {"name": "r²SCAN", "program": "our DFT code", "known_error": "In our tests on 74 crystals, 83 quadrupole couplings of various elements lay typically 10% from the measured ones, and within 25% four times in five, though small ones can be far off."}, "notes": ["The gradients are for atoms at rest. Vzz is the tensor's principal value of largest size. A coupling is the size of eQVzz/h, for the isotope's tabulated quadrupole moment Q (Stone, IAEA, INDC(NDS)-0833, 2021). A site's number counts its element's sites in the structure's order.", "The gradient at Ni is less sure than the known error says. In our repeats of gradients over 0.3 × 10²¹ V/m² that passed our other checks, our DFT code's and VASP's sizes differed by over a quarter at 17 of 48 sites of Ni and 12 of 44 of Ir, against 4% of all others."], "caution": "Some of these results are doubtful; see the notes after them.", "values": {"sites": {"Y": {"Vzz_1e21_V_per_m2": -1.7, "asymmetry": 0.71}, "Ni": {"Vzz_1e21_V_per_m2": -2.36, "asymmetry": 0.25, "isotope": "61Ni", "quadrupole_coupling_size_MHz": 9.25, "highest_NQR_line_MHz": 4.67}, "Ge1": {"Vzz_1e21_V_per_m2": 6.49, "asymmetry": 0.84, "Vzz_axis": "along a", "isotope": "73Ge", "quadrupole_coupling_size_MHz": 30.7, "highest_NQR_line_MHz": 4.82}, "Ge2": {"Vzz_1e21_V_per_m2": 7.21, "asymmetry": 0.74, "Vzz_axis": "along c", "isotope": "73Ge", "quadrupole_coupling_size_MHz": 34.2, "highest_NQR_line_MHz": 5.43}, "Ge3": {"Vzz_1e21_V_per_m2": -10.5, "asymmetry": 0.3, "Vzz_axis": "along c", "isotope": "73Ge", "quadrupole_coupling_size_MHz": 49.8, "highest_NQR_line_MHz": 8.23}}}, "structure": {"cell": {"a": 3.932, "b": 21.689, "c": 4.059}, "sites": [["Y", "4i", 0, 0.1714, 0], ["Ni", "2c", 0.5, 0, 0.5], ["Ge", "4i", 0, 0.4365, 0], ["Ge", "4j", 0, 0.0655, 0.5], ["Ge", "4j", 0, 0.2871, 0.5]], "relaxed_in": "r²SCAN", "starting_structure": "a calculated one from the Open Quantum Materials Database"}, "ground_state": {"method": "r²SCAN", "program": "our DFT code", "energy_above_hull_meV_per_atom": 58, "magnetic_order": "none"}, "notes_on_the_results": {"notes": ["By Löwdin's projections, Ge1's p orbital along the axis of Vzz holds 0.83 electrons, and the two across it 0.94 each on average; Ge2's p orbital along the axis of Vzz holds 0.82 electrons, and the two across it 0.94 each on average; Ge3's p orbital along the axis of Vzz holds 1.13 electrons, and the two across it 0.89 each on average. These counts move charge from anions to cations, so they compare only between sites with like neighbours, and to about 0.03 electron. In our tests such counts followed large changes of a gradient, but not always those of about 10%.", "At Y and Ni, a coarser mesh of k-points may change the gradient by up to a quarter, or by 0.04 × 10²¹ V/m² where it is small.", "Where the asymmetry is near 1, Vzz's sign and axis say little.", "The remaining notes are on the crystal's structure and ground state.", "Another structure of this formula, one from the Materials Project in space group Amm2, lies 34 meV per atom below the crystal."]}, "run_times": {"this_property": ["Our DFT code, r²SCAN single point with electric field gradients, 2 runs (9 atoms): 15 s (2,520 k-points) and 23 s (1,404 k-points) on 16 vCPUs.", "Our DFT code, r²SCAN single point (9 atoms, 560 k-points): 50 s on 4 vCPUs (Intel Xeon).", "Together these used 13 vCPU-minutes."]}}